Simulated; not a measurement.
{"formula": "Rb2NpIr3O12", "space_group": "R-3m", "property": "orbital make-up of the electronic states", "method": {"name": "r²SCAN, with Löwdin's projections of the states", "program": "our DFT code", "known_error": "In our tests on 61 crystals, our DFT code and VASP agreed within 0.05 eV on a centre and 1 point on a share nine times in ten, but another choice of orbitals often changes a share by 10 to 60% of itself, and typically moves a centre by 0.1 eV, or by 0.3 for an early metal's d and 0.7 for a metal's p."}, "notes": ["Our DFT code projects the states on free atoms' orbitals, made orthogonal by Löwdin's method, and our own script averages over energy, so counts and shares are approximate.", "A shell's centre is the mean energy of the middle 80% of its filled states, over all its element's atoms, and its marks are the means around their 10% and 90% points. Its count includes its share of the bonds, so a formally empty shell has one too.", "What a shell has below the lowest energy that is counted, as in the 2s bands of N, O and F, is left out, so its count can be short.", "Energies are from the Fermi level, and states are counted down to −12 eV, or −17 for Rb 4p. A shell may have gaps between its marks, so its centre is a mean and needn't be a level. Weight in a distant band can pull a mark far out, and the centre too.", "In reality the 5f states of Np are much changed by spin–orbit coupling and by correlation, which are left out, so their figures are only a rough guide.", "Densities of states are of both spins, and are converged to about 5%, except beside narrow peaks and in dips. Those at the Fermi level are averaged over about 0.1 eV, so beside a steep edge they take in its tail.", "The empty d shell of Rb isn't projected on, though those of Ca, Sr and Ba are. So the other atoms' figures take in part of that weight, and can read up to about a fifth higher than they would beside one of those three.", "The rest of the states lies in shells that aren't named, such as most elements' outer s, or in no orbital, as between the atoms. Most metals' empty p shells aren't projected on, so their neighbours' counts and shares take in part of that weight.", "The d shell of Np is wide enough to take in part of the neighbours' states, so its weight in the filled states and at the Fermi level can be too high.", "These states are calculated without spin–orbit coupling, which would split Ir 5d and Rb 4p.", "The remaining notes are on the crystal's structure and ground state.", "A partly filled 5f shell has several states in r²SCAN, and a calculation can end in one that is up to 0.1 eV per atom above the lowest, with another gap and another ranking of the magnetic orders.", "The ground state's moments on neptunium are the spins alone, without the orbital moments that spin–orbit coupling brings. The real moments on neptunium, and their order, may be quite different, or they may vanish.", "r²SCAN puts the filled 5f levels of neptunium too high and the empty ones too low, which can close a gap, and then makes its magnetic order unreliable.", "Without a U, r²SCAN can turn an insulating oxide or halide with moments into a metal.", "The magnetic orders were compared without spin–orbit coupling, which is strong on Ir, and can change which is lowest.", "r²SCAN can give a metal moments that are too large, or that the real one lacks, and can choose the wrong order."], "caution": "The crystal's structure or ground state is in some doubt; see the notes after the results.", "values": {"filled_shells": {"Rb 4p": {"electrons_per_atom": 6.0, "centre_eV": -10.11, "lower_mark_eV": -10.2, "upper_mark_eV": -10.0}, "Np 6d": {"electrons_per_atom": 1.6, "centre_eV": -4.38, "lower_mark_eV": -6.9, "upper_mark_eV": -2.4}, "Np 5f": {"electrons_per_atom": 3.6, "centre_eV": -1.98, "lower_mark_eV": -4.6, "upper_mark_eV": -0.5}, "Ir 5d": {"electrons_per_atom": 6.2, "centre_eV": -4.72, "lower_mark_eV": -7.8, "upper_mark_eV": -0.5}, "O 2p": {"electrons_per_atom": 4.7, "centre_eV": -3.75, "lower_mark_eV": -7.1, "upper_mark_eV": -1.3}}, "states_at_the_fermi_level_per_eV_per_atom": 0.26, "mean_states_per_eV_per_atom_in_ranges_from_the_fermi_level": {"−1.5 to 0 eV": 0.49, "−0.3 to 0 eV": 0.37, "0 to 0.3 eV": 0.39, "0 to 1.5 eV": 0.26}, "shares_at_the_fermi_level_percent": {"Ir 5d": 48, "O 2p": 45, "Np 5f": 3, "the rest": 4}, "states_at_the_fermi_level_per_eV_per_atom_of_its_element": {"Np 6d": 0.022, "Np 5f": 0.15, "Ir 5d": 0.76, "O 2p": 0.18}}, "structure": {"cell": {"a": 7.148, "c": 18.499}, "sites": [["Rb", "6c", 0, 0, 0.3844], ["Np", "3a", 0, 0, 0], ["Ir", "9d", 0.5, 0, 0.5], ["O", "18h", 0.1309, 0.8691, 0.182], ["O", "18h", 0.1371, 0.8629, 0.9372]], "relaxed_in": "r²SCAN", "starting_structure": "a calculated one from the Alexandria database"}, "ground_state": {"method": "r²SCAN", "program": "our DFT code", "energy_above_hull_meV_per_atom": 22, "magnetic_order": "ferrimagnetic", "kind_of_order_is_decided_in_this_method": false}, "notes_on_the_results": {"notes": ["Within 1.5 eV of the Fermi level the density of states, per eV and atom and averaged over about 0.1 eV, is highest (0.82) at −0.55 eV. It stays above half of that from −1.03 to −0.28 eV. Unaveraged, it is under 0.002, as in a gap or a very light band, from about +1.08 to +1.48 eV.", "The remaining notes are on the crystal's structure and ground state.", "The magnetic order is undecided, since the orders that were compared may have ended in different structures or states.", "In its magnetic order, a distortion strains the crystal by up to 0.3% and shifts atoms by up to 0.04 Å, which is averaged out in the structure that is given.", "Spin–orbit coupling takes the ground state's density of states at the Fermi level from 0.26 to 0.40 per eV per atom."]}, "run_times": {"this_property": ["Our DFT code, r²SCAN single point with density of states (18 atoms, 6×6×6 k-mesh, 11×11×11 k-mesh for the density of states, spin-polarised): 5.1 min on 16 vCPUs (Intel Xeon)."]}}